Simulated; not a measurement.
{"formula": "Cu15AuAl4", "space_group": "P4/mmm", "property": "relaxed structure and formation energy", "method": {"name": "r²SCAN", "program": "dft", "known_error": "On alloys and other crystals with few anions or none in our tests, it missed measured formation enthalpies by 0.05 eV per atom and volumes by 1.5% on average. Its competing phases and elements may have used any of our builds. Put on one zero, their energies agreed within 0.13 meV per atom in nine of ten, but about one magnetic run in fifty ended in another state."}, "notes": ["A learned potential took the relaxation's first steps, and DFT finished it. No distortion of lower symmetry was looked for, except any that an order of spins or orbitals brings, so the crystal may be unstable against one.", "The values with spin–orbit coupling rest on a further run, with no atom moved. All the others leave it out.", "The hull is built from a list of measured and predicted phases of these elements, in the same method. Most of those were relaxed by a learned potential and then loosely by DFT, which in a few left the potential's cell as it was.", "In our tests the cohesive energies of 22 transition metals missed by 0.4 eV per atom on average, and a compound carries its elements' errors in proportion.", "The states at the Fermi level are averaged over about 0.1 eV.", "A label such as Cu1 counts that element's sites, in the structure's order.", "The formation energy is relative to fcc Cu, fcc Au and fcc Al.", "Our list of phases has no other structure of this formula, so none was compared."], "values": {"formation_energy_eV_per_atom": -0.156, "energy_above_hull_meV_per_atom": 15, "cohesive_energy_eV_per_atom": 3.97, "band_gap_eV": 0.0, "states_at_fermi_level_per_eV_per_atom": 0.32, "unenhanced_sommerfeld_coefficient_mJ_per_K2_per_mol_of_atoms": 0.76, "density_g_per_cm3": 8.51, "volume_Å3_per_atom": 12.28, "magnetic_order": "none", "formation_energy_with_spin_orbit_eV_per_atom": -0.158, "band_gap_with_spin_orbit_eV": 0.0, "states_at_fermi_level_with_spin_orbit_per_eV_per_atom": 0.32, "dimensions_of_bonding": 3, "is_polar": false, "nearest_neighbours_Å": {"Cu–Al": 2.55, "Cu–Cu": 2.56, "Cu–Au": 2.6}, "neighbours": {"Cu1": "4 Au at 2.60 Å and 8 Cu at 2.66 Å [cuboctahedron]", "Cu2 and Cu6": "4 Al at 2.56 to 2.58 Å and 8 Cu at 2.56 to 2.60 Å [cuboctahedron]", "Cu3 and Cu4": "8 Cu at 2.56 to 2.57 Å and 4 Al at 2.60 Å [cuboctahedron]", "Cu5": "2 Al at 2.55 Å, 8 Cu (2 at 2.57, 4 at 2.60 and 2 at 2.66 Å) and 2 Au at 2.66 Å [cuboctahedron]", "Au": "12 Cu (4 at 2.60 and 8 at 2.66 Å) [cuboctahedron]", "Al1 and Al2": "12 Cu at 2.55 to 2.60 Å [cuboctahedron]"}, "shortest_distances_of_other_pairs_Å": {"Al–Al": 3.57, "Au–Au": 3.68, "Au–Al": 3.69}, "lowest_mixture_of_other_formulas": [{"formula": "Cu5Al", "space_group": "P-62m", "share_of_atoms": 0.54, "formation_energy_eV_per_atom": -0.137, "structure_is_from": "Alexandria"}, {"formula": "Cu10Al3", "space_group": "P6_3/m", "share_of_atoms": 0.26, "formation_energy_eV_per_atom": -0.188, "structure_is_by_analogy": true}, {"formula": "Cu2AuAl", "space_group": "Pmmn", "share_of_atoms": 0.2, "formation_energy_eV_per_atom": -0.245, "structure_is_by_analogy": true}], "energy_above_that_mixture_meV_per_atom": 15}, "structure": {"cell": {"a": 3.677, "c": 18.159}, "sites": [["Cu", "1a", 0, 0, 0], ["Cu", "2e", 0, 0.5, 0.5], ["Cu", "2g", 0, 0, 0.2046], ["Cu", "2g", 0, 0, 0.4012], ["Cu", "4i", 0, 0.5, 0.106], ["Cu", "4i", 0, 0.5, 0.3028], ["Au", "1c", 0.5, 0.5, 0], ["Al", "2h", 0.5, 0.5, 0.2034], ["Al", "2h", 0.5, 0.5, 0.4016]], "relaxed_in": "r²SCAN", "before_relaxation": {"source": "a calculated one from the Alexandria database", "space_group": "P4/mmm", "cell": {"a": 3.745, "c": 18.138}, "sites": [["Cu", "1a", 0, 0, 0], ["Cu", "2e", 0, 0.5, 0.5], ["Cu", "2g", 0, 0, 0.2049], ["Cu", "2g", 0, 0, 0.4013], ["Cu", "4i", 0, 0.5, 0.1065], ["Cu", "4i", 0, 0.5, 0.3029], ["Au", "1c", 0.5, 0.5, 0], ["Al", "2h", 0.5, 0.5, 0.2035], ["Al", "2h", 0.5, 0.5, 0.4014]]}}, "notes_on_the_results": {"notes": ["The relaxed crystal is itself among the listed phases, one from Alexandria.", "No lower state came from starting with parallel spins."]}, "run_times": {"relaxation_and_ground_state": ["The learned potential PET-MAD, first guess at the structure, which DFT may not use (20 atoms): 13 s on 4 vCPUs (AMD EPYC).", "r²SCAN single point, 4 runs (20 atoms): from 28 s (128 k-points, light settings) to 51 s (128 k-points, spin-polarised, light settings) on 4 vCPUs (Intel Xeon), summing to 2.8 min.", "r²SCAN single point (20 atoms, 900 k-points): 49 s on 16 vCPUs (Intel Xeon).", "r²SCAN relaxation, 2 runs (20 atoms, 4 steps): 13 s (144 k-points) and 65 s (900 k-points) on 16 vCPUs (Intel Xeon).", "r²SCAN single point with band energies (20 atoms, 256 k-points, bands at 124 k-points): 24 s on 16 vCPUs (Intel Xeon).", "r²SCAN single point with density of states (20 atoms, 98 k-points, 784-point k-mesh for the density of states): 24 s on 16 vCPUs (Intel Xeon).", "r²SCAN+SOC single point with density of states (20 atoms, 98 k-points, 784-point k-mesh for the density of states): 94 s on 16 vCPUs (Intel Xeon).", "Together these used 84 vCPU-minutes."]}}